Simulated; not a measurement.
{"material": "amorphous SiO₂/largely crystalline HfO₂ with an oxide layer of 50% Mg and 50% V, at 3.6×10¹⁴ cations/cm²", "family": "thinner and thicker dipole layers between amorphous silica and largely crystalline hafnia", "design": {"dopant": "V", "codopant": "Mg", "share": 50, "cations": 4}, "added_cations_1e14_per_cm2": {"Mg": 1.81, "V": 1.81}, "method": "Learned potentials made this structure. NEP89 quenched the two films, and PET-MAD relaxed them, and then, with every mass set to 25 u, melted the middle of the stack at 5000 K, held it at 3200 K for 4.5 ps, cooled it to 1400 K in 9 ps and then to 100 K, and relaxed it. r²SCAN at 500 eV (PAW, Γ point, dipole correction) then relaxed it for up to 12 steps, towards 0.12 eV/Å. Atoms tagged 0 stayed where the potentials put them, and those tagged 2 moved as one body. The undoped stacks' and crystalline oxides' values were calculated beforehand in the DFT code, with the same PAW files. A threshold shift is the vacuum step of a blank, which is the same stack with a layer of HfO₂, less this stack's. The blank's layer has as many cations as this one. What HSE06 adds to the blank is taken from a blank with eight. No cell was tested for whether bonds still join the silica to the hafnia.", "check_against_measurements": "At this dose the method failed its check. With La, Al and Y, mean shifts from the blank were 0.165 V off, where predicting no shift gives 0.166, though the three came out in the measured order. From the stack with no layer, which wasn't the check's zero, they were 0.05 V off. The measured values were interpolated or scaled from other doses, and the other elements and quantities are unchecked at this one. Measured with Mg alone, in other stacks: −0.2 V (Ritzenthaler et al., ICICDT 2015) and −0.5 V (Sato et al., VLSI Symposium 2008), both at unknown doses. No measured shift was compared for V.", "limits": "There is no silicon channel, gate metal or fixed charge, and the layer was put at the interface by hand. The potentials have no explicit long-range electrostatics. PET-MAD's energies favour large dipoles more than r²SCAN's do, so it probably exaggerates differences between layers. The slab's free faces can set its gap. The melt's height is fixed by an assumed volume for each oxide, which the added thickness mostly repeats.", "note": "This is one small glass. Its step scatters from glass to glass by 0.6 to 1.2 V, depending on the layer, so only the mean of many is a prediction. A state's shares are as the DFT code divides it among the atoms, and another division would give other shares.", "zero_of_the_shifts": "The blank only adds HfO₂ to HfO₂, which should shift nothing, yet its vacuum step lies 0.21 ± 0.05 V from that of the stack with no layer, for an unknown cause. So the zero of these shifts is unsure by about that much, and those from the blank were mostly more negative than the measured ones. This layer's mean shift is negative from the blank and positive from the stack with no layer, so the calculation doesn't show which way it moves a threshold.", "threshold_shift_of_all_cells_V": {"mean": -0.188, "standard_error": 0.069, "cells": 125, "mean_from_the_stack_with_no_layer": 0.022}, "r2SCAN": {"vacuum_step_hafnia_less_silica_eV": -1.344, "slab_gap_eV": 2.325, "highest_filled_state_shares": {"O": 0.95, "Si": 0.0, "Hf": 0.04, "V": 0.0, "Mg": 0.0}, "lowest_empty_state_shares": {"O": 0.27, "Si": 0.0, "Hf": 0.03, "V": 0.7, "Mg": 0.0}, "threshold_shift_V": -0.972, "largest_force_left_eV_per_angstrom": 0.115, "dopants": {"Mg": {"effective_coordination_number": 4.73, "oxygen_bond_angstrom": 2.087, "share_of_its_oxygens_on_Si": 0.4, "share_of_its_oxygens_on_Hf": 0.8}, "V": {"effective_coordination_number": 3.92, "oxygen_bond_angstrom": 1.714, "share_of_its_oxygens_on_Si": 0.0, "share_of_its_oxygens_on_Hf": 1.0}}, "Si_O_Si_bridges": 43, "oxygens_on_one_Si": 10, "O_O_bonds": 0}, "structure_from_the_learned_potentials": {"cell_angstrom": [10.5, 10.5, 28.0], "elements": "O O Si O Si O O O O O Si Si O O O O O O O Si O O Si O O O O O Si O O O O Si O Si O Si O O Si O O O Si O O O Si O Si Si Si Si Si O O O O O O O O O Si Si Si Si O Si O Si Hf O O O Hf Hf O O O O O O Hf Hf O O O O O O O O O O O O O O O Hf Hf O O Hf Hf O O Hf Hf O O O Hf O O Hf Hf Hf O Hf O O O O O Hf O O Hf Hf O Hf O O O O Hf Hf O O Hf Hf O O O O O O V V Mg O Mg", "tags": "00010011011110000011101100110101000001010110010010111111110011111000000011221221212122212111122122222211211112222122112211212112221121111212111211111111111", "positions_angstrom": [[3.497, 2.172, 6.363], [4.709, 10.22, 8.69], [0.591, 2.062, 8.725], [7.439, 2.581, 9.372], [2.102, 1.363, 6.373], [1.678, 7.81, 5.265], [0.843, 2.187, 10.307], [3.015, 3.519, 11.278], [9.574, 1.588, 8.381], [8.34, 0.521, 10.678], [6.815, 3.986, 9.825], [0.289, 6.121, 11.94], [5.53, 3.898, 10.815], [1.025, 2.388, 5.708], [9.637, 4.157, 6.456], [4.038, 8.484, 5.917], [7.383, 0.137, 8.332], [5.687, 0.768, 6.523], [4.67, 8.437, 10.912], [4.21, 4.608, 11.446], [0.083, 5.97, 10.305], [10.448, 8.305, 8.998], [4.61, 1.021, 9.645], [7.943, 4.71, 10.707], [1.365, 6.654, 7.646], [8.922, 6.267, 8.077], [8.378, 7.265, 10.471], [2.344, 7.891, 9.914], [2.509, 8.99, 6.023], [6.581, 9.718, 12.297], [2.26, 10.498, 5.498], [3.17, 1.068, 10.308], [4.19, 7.248, 8.294], [8.236, 1.189, 9.2], [9.948, 6.637, 5.73], [6.011, 10.142, 7.664], [7.526, 5.428, 6.036], [3.878, 7.391, 9.911], [5.747, 3.474, 6.438], [3.94, 10.05, 13.106], [4.978, 2.168, 6.978], [9.251, 5.803, 12.611], [1.295, 5.235, 12.763], [4.911, 2.234, 8.621], [9.001, 5.64, 6.585], [6.703, 6.451, 12.364], [5.216, 6.1, 6.398], [1.629, 1.094, 7.922], [3.944, 2.517, 15.718], [0.963, 3.523, 8.085], [5.117, 9.051, 12.342], [9.581, 6.953, 9.41], [2.648, 0.538, 13.62], [2.245, 2.123, 11.105], [8.006, 6.084, 11.549], [3.952, 5.925, 10.551], [4.352, 5.035, 13.025], [1.909, 1.38, 12.489], [6.573, 4.87, 8.491], [2.074, 9.091, 7.576], [7.349, 1.722, 12.762], [5.698, 1.017, 10.818], [1.057, 2.863, 18.429], [1.703, 9.906, 14.261], [7.038, 0.63, 11.648], [6.244, 4.941, 6.884], [4.938, 7.596, 6.926], [1.471, 7.997, 8.571], [6.199, 8.6, 7.198], [1.042, 6.544, 6.047], [1.518, 5.007, 5.763], [0.704, 3.779, 6.483], [0.412, 6.468, 17.146], [3.633, 7.216, 18.332], [6.264, 6.375, 20.92], [9.764, 3.852, 20.73], [7.413, 5.947, 17.524], [8.014, 5.26, 21.212], [8.009, 9.139, 22.666], [1.189, 10.435, 19.116], [6.264, 3.85, 20.728], [7.271, 4.527, 14.281], [2.763, 6.374, 20.921], [7.533, 1.119, 15.984], [4.513, 5.26, 21.212], [1.012, 0.012, 21.198], [8.017, 6.7, 22.732], [3.493, 4.057, 15.581], [9.763, 1.131, 20.912], [5.42, 2.37, 15.095], [3.732, 1.984, 17.238], [4.448, 6.737, 15.461], [6.481, 7.418, 18.405], [4.511, 9.14, 22.669], [4.514, 6.699, 22.735], [0.941, 8.224, 17.954], [6.261, 9.103, 20.716], [4.512, 3.886, 22.681], [9.764, 6.377, 20.91], [4.511, 1.444, 22.726], [9.764, 9.106, 20.714], [6.264, 7.849, 22.302], [5.839, 5.985, 14.108], [4.527, 10.154, 19.049], [2.763, 9.1, 20.715], [3.613, 8.488, 14.88], [9.846, 3.946, 18.648], [9.995, 0.16, 16.805], [5.901, 5.037, 16.815], [1.012, 5.26, 21.21], [9.764, 7.848, 22.297], [1.014, 3.886, 22.682], [1.013, 1.443, 22.728], [3.385, 9.368, 16.596], [2.763, 7.849, 22.303], [2.762, 1.127, 20.91], [8.78, 2.378, 17.941], [3.92, 5.584, 17.164], [9.763, 2.593, 22.31], [6.263, 2.592, 22.308], [2.019, 5.813, 16.374], [10.0, 9.58, 18.487], [8.012, 3.886, 22.684], [9.272, 2.758, 15.206], [2.762, 3.85, 20.727], [5.172, 8.004, 13.564], [8.983, 9.181, 14.589], [4.512, 0.011, 21.196], [1.008, 6.699, 22.732], [6.263, 1.127, 20.914], [7.231, 2.557, 14.498], [2.845, 8.979, 18.456], [8.013, 1.444, 22.73], [2.886, 2.652, 18.883], [8.976, 7.961, 17.332], [0.647, 5.476, 18.934], [8.047, 10.166, 19.025], [1.012, 9.138, 22.668], [0.396, 8.36, 14.014], [8.013, 0.014, 21.197], [9.326, 5.097, 16.87], [8.108, 5.046, 19.133], [6.307, 9.311, 18.534], [2.763, 2.593, 22.306], [6.796, 9.28, 16.436], [3.059, 1.543, 14.765], [2.184, 7.4, 14.217], [10.248, 6.882, 15.178], [0.342, 7.747, 12.203], [3.885, 4.324, 18.682], [8.123, 8.426, 15.835], [9.043, 1.591, 16.474], [9.068, 5.333, 14.696], [7.462, 6.867, 15.378], [2.532, 5.372, 14.302]]}, "structure_after_r2SCAN": {"cell_angstrom": [10.5, 10.5, 28.0], "elements": "O O Si O Si O O O O O Si Si O O O O O O O Si O O Si O O O O O Si O O O O Si O Si O Si O O Si O O O Si O O O Si O Si Si Si Si Si O O O O O O O O O Si Si Si Si O Si O Si Hf O O O Hf Hf O O O O O O Hf Hf O O O O O O O O O O O O O O O Hf Hf O O Hf Hf O O Hf Hf O O O Hf O O Hf Hf Hf O Hf O O O O O Hf O O Hf Hf O Hf O O O O Hf Hf O O Hf Hf O O O O O O V V Mg O Mg", "tags": "00010011011110000011101100110101000001010110010010111111110011111000000011221221212122212111122122222211211112222122112211212112221121111212111211111111111", "positions_angstrom": [[3.497, 2.172, 6.363], [4.709, 10.22, 8.69], [0.591, 2.062, 8.725], [7.431, 2.57, 9.368], [2.102, 1.363, 6.373], [1.678, 7.81, 5.265], [0.849, 2.178, 10.306], [3.036, 3.42, 11.351], [9.574, 1.588, 8.381], [8.353, 0.501, 10.664], [6.817, 3.976, 9.818], [0.324, 6.066, 11.912], [5.53, 3.884, 10.8], [1.025, 2.388, 5.708], [9.637, 4.157, 6.456], [4.038, 8.484, 5.917], [7.383, 0.137, 8.332], [5.687, 0.768, 6.523], [4.703, 8.312, 10.902], [4.198, 4.553, 11.442], [0.1, 5.952, 10.279], [10.448, 8.305, 8.998], [4.619, 1.016, 9.644], [7.96, 4.683, 10.691], [1.365, 6.654, 7.646], [8.922, 6.267, 8.077], [8.394, 7.242, 10.477], [2.344, 7.872, 9.912], [2.509, 8.99, 6.023], [6.608, 9.627, 12.222], [2.26, 10.498, 5.498], [3.174, 1.033, 10.29], [4.19, 7.248, 8.294], [8.236, 1.189, 9.2], [9.948, 6.637, 5.73], [6.011, 10.142, 7.664], [7.526, 5.428, 6.036], [3.86, 7.322, 9.902], [5.747, 3.474, 6.438], [3.973, 9.949, 13.036], [4.978, 2.168, 6.978], [9.29, 5.761, 12.583], [1.32, 5.16, 12.726], [4.911, 2.234, 8.621], [9.001, 5.64, 6.585], [6.743, 6.379, 12.383], [5.216, 6.1, 6.398], [1.629, 1.094, 7.922], [4.011, 2.421, 15.659], [0.963, 3.523, 8.085], [5.158, 8.94, 12.319], [9.591, 6.945, 9.405], [2.691, 0.428, 13.568], [2.238, 2.048, 11.115], [8.034, 6.048, 11.541], [3.868, 5.84, 10.518], [4.371, 4.999, 13.006], [1.877, 1.225, 12.45], [6.573, 4.87, 8.491], [2.074, 9.091, 7.576], [7.362, 1.616, 12.774], [5.707, 1.002, 10.818], [1.114, 2.724, 18.379], [1.782, 9.809, 14.284], [7.045, 0.564, 11.628], [6.244, 4.941, 6.884], [4.938, 7.596, 6.926], [1.471, 7.997, 8.571], [6.199, 8.6, 7.198], [1.042, 6.544, 6.047], [1.518, 5.007, 5.763], [0.704, 3.779, 6.483], [0.464, 6.308, 17.125], [3.688, 7.082, 18.314], [6.287, 6.18, 20.878], [9.787, 3.657, 20.689], [7.475, 5.806, 17.488], [8.037, 5.065, 21.171], [8.033, 8.944, 22.624], [1.199, 10.269, 19.078], [6.287, 3.656, 20.687], [7.331, 4.404, 14.254], [2.787, 6.179, 20.88], [7.578, 0.964, 15.979], [4.536, 5.066, 21.17], [1.035, -0.183, 21.156], [8.04, 6.505, 22.691], [3.582, 3.965, 15.517], [9.786, 0.936, 20.87], [5.515, 2.274, 15.122], [3.73, 1.869, 17.156], [4.516, 6.66, 15.468], [6.525, 7.253, 18.377], [4.534, 8.945, 22.628], [4.537, 6.504, 22.694], [0.988, 8.055, 17.937], [6.284, 8.908, 20.675], [4.535, 3.691, 22.64], [9.787, 6.182, 20.869], [4.534, 1.249, 22.685], [9.787, 8.911, 20.673], [6.287, 7.654, 22.261], [5.884, 5.875, 14.114], [4.553, 10.003, 19.022], [2.787, 8.906, 20.674], [3.673, 8.4, 14.87], [9.874, 3.778, 18.6], [10.021, -0.08, 16.754], [5.955, 4.919, 16.763], [1.036, 5.065, 21.169], [9.787, 7.653, 22.256], [1.037, 3.691, 22.641], [1.036, 1.248, 22.687], [3.456, 9.243, 16.594], [2.787, 7.654, 22.261], [2.786, 0.932, 20.869], [8.87, 2.154, 17.95], [3.974, 5.46, 17.133], [9.787, 2.398, 22.268], [6.286, 2.398, 22.267], [2.069, 5.664, 16.342], [10.023, 9.385, 18.47], [8.035, 3.691, 22.643], [9.365, 2.549, 15.203], [2.785, 3.655, 20.685], [5.233, 7.923, 13.565], [9.039, 9.053, 14.552], [4.535, -0.184, 21.155], [1.032, 6.504, 22.691], [6.286, 0.932, 20.872], [7.318, 2.438, 14.508], [2.874, 8.826, 18.436], [8.036, 1.249, 22.689], [2.932, 2.492, 18.839], [9.023, 7.763, 17.322], [0.673, 5.304, 18.902], [8.065, 9.976, 18.988], [1.035, 8.944, 22.627], [0.473, 8.265, 14.015], [8.036, -0.181, 21.155], [9.378, 4.931, 16.82], [8.136, 4.864, 19.085], [6.324, 9.14, 18.504], [2.786, 2.398, 22.265], [6.871, 9.114, 16.403], [3.17, 1.486, 14.632], [2.243, 7.297, 14.228], [10.308, 6.785, 15.164], [0.408, 7.685, 12.2], [3.922, 4.183, 18.646], [8.206, 8.282, 15.809], [9.105, 1.384, 16.463], [9.1, 5.279, 14.646], [7.536, 6.73, 15.339], [2.563, 5.274, 14.271]]}, "run_times": ["melt and quench of 2 cells with the learned potential PET-MAD, 64 runs (155 atoms): 1,816 to 5,618 s each on 4 vCPUs (AMD EPYC, Intel Xeon).", "r²SCAN relaxation, 128 runs (155 atoms): 90 to 798 s each on 16 vCPUs (AMD EPYC, Intel Xeon).", "HSE06 single point, 4 runs (155 atoms): 434 to 780 s each on 16 vCPUs (AMD EPYC)."]}